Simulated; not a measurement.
{"formula": "C6H5Ag2ClO5S", "space_group": "P2_1/c", "property": "orbital make-up of the electronic states", "method": {"name": "r²SCAN+rVV10, with Löwdin's projections of the states", "program": "our DFT code", "known_error": "In our tests on 61 crystals, our DFT code and VASP agreed within 0.05 eV on a centre and 1 point on a share nine times in ten, but another choice of orbitals often changes a share by 10 to 60% of itself, and typically moves a centre by 0.1 eV, or by 0.3 for an early metal's d and 0.7 for a metal's p."}, "notes": ["Our DFT code projects the states on free atoms' orbitals, made orthogonal by Löwdin's method, and our own script averages over energy, so counts and shares are approximate.", "A shell's centre is the mean energy of the middle 80% of its filled states, over all its element's atoms, and its marks are the means around their 10% and 90% points. Its count includes its share of the bonds, so a formally empty shell has one too.", "What a shell has below the lowest energy that is counted, as in the 2s bands of N, O and F, is left out, so its count can be short.", "Energies are from the valence-band top, and states are counted down to −12 eV. A shell may have gaps between its marks, so its centre is a mean and needn't be a level. Weight in a distant band can pull a mark far out, and the centre too.", "The shares of the highest filled and the lowest empty state are means over any states that are degenerate with them. Those within 0.3 eV can differ, since a flatter band nearby can outweigh that state.", "The rest of the states lies in shells that aren't named, such as most elements' outer s, or in no orbital, as between the atoms. Most metals' empty p shells aren't projected on, so their neighbours' counts and shares take in part of that weight.", "The remaining notes are on the crystal's structure and ground state.", "r²SCAN+rVV10 puts Cu's and Ag's filled d levels too high, so such a compound's gap is typically 0.6 to 1.1 eV too narrow, and can close."], "values": {"filled_shells": {"Ag 4d": {"electrons_per_atom": 9.9, "centre_eV": -2.3, "lower_mark_eV": -3.9, "upper_mark_eV": -1.2}, "H 1s": {"electrons_per_atom": 0.5, "centre_eV": -7.09, "lower_mark_eV": -10.0, "upper_mark_eV": -4.3}, "C 2p": {"electrons_per_atom": 2.6, "centre_eV": -5.5, "lower_mark_eV": -9.5, "upper_mark_eV": -1.4}, "O 2p": {"electrons_per_atom": 4.9, "centre_eV": -4.52, "lower_mark_eV": -8.3, "upper_mark_eV": -1.7}, "S 3p": {"electrons_per_atom": 1.3, "centre_eV": -7.41, "lower_mark_eV": -8.7, "upper_mark_eV": -4.8}, "Cl 3p": {"electrons_per_atom": 5.0, "centre_eV": -4.17, "lower_mark_eV": -7.4, "upper_mark_eV": -1.7}}, "shares_within_0.3_eV_of_the_valence_band_top_percent": {"C 2p": 49, "O 2p": 22, "Ag 4d": 15, "Cl 3p": 12, "the rest": 2}, "shares_within_0.3_eV_of_the_conduction_band_bottom_percent": {"C 2p": 75, "O 2p": 5, "Ag 4d": 2, "S 3p": 2, "H 1s": 1, "the rest": 14}, "shares_of_the_highest_filled_state_percent": {"C 2p": 50, "O 2p": 22, "Ag 4d": 14, "Cl 3p": 13, "the rest": 1}, "shares_of_the_lowest_empty_state_percent": {"C 2p": 77, "O 2p": 4, "S 3p": 2, "Ag 4d": 2, "H 1s": 1, "the rest": 13}}, "structure": {"cell": {"a": 9.465, "b": 10.874, "c": 9.112, "beta": 100.55}, "sites": [["Ag", "4e", 0.0619, 0.1379, 0.4504], ["Ag", "4e", 0.2568, 0.6166, 0.881], ["H", "4e", -0.0051, 0.1974, 0.1461], ["H", "4e", 0.1358, 0.6608, 0.6115], ["H", "4e", 0.3749, 0.0401, 0.0283], ["H", "4e", 0.4637, 0.7174, 0.3677], ["H", "4e", 0.4528, 0.1553, 0.6107], ["C", "4e", 0.0218, 0.6402, 0.5831], ["C", "4e", 0.0435, 0.0812, 0.8083], ["C", "4e", 0.0524, 0.1632, 0.0614], ["C", "4e", 0.189, 0.0466, 0.8538], ["C", "4e", 0.1961, 0.1272, 0.1001], ["C", "4e", 0.2642, 0.0691, 0.9976], ["O", "4e", 0.0303, 0.5591, 0.8264], ["O", "4e", 0.1983, 0.6361, 0.1702], ["O", "4e", 0.291, 0.0615, 0.6075], ["O", "4e", 0.4238, 0.559, 0.3127], ["O", "4e", 0.4679, 0.7023, 0.9167], ["S", "4e", 0.2826, 0.5275, 0.2287], ["Cl", "4e", 0.2888, 0.1534, 0.2808]], "relaxed_in": "r²SCAN+rVV10", "starting_structure": "a measured one from the Crystallography Open Database"}, "ground_state": {"method": "r²SCAN+rVV10", "program": "our DFT code", "energy_above_hull_meV_per_atom": 281, "magnetic_order": "none"}, "notes_on_the_results": {"notes": ["The remaining notes are on the crystal's structure and ground state.", "Its volume ends 7% smaller than in the measured structure from which it began. The calculation leaves out thermal and zero-point expansion."]}, "run_times": {"this_property": ["Our DFT code, r²SCAN+rVV10 single point with density of states (80 atoms, 3×3×3 k-mesh, 210-point k-mesh for the density of states): 4.4 min on 16 vCPUs (AMD EPYC)."]}}